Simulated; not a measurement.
{"formula": "NaBiPo2", "space_group": "R-3m", "property": "band gap", "method": {"name": "HSE06, without phonons or spin–orbit coupling, but for the values that name the coupling", "program": "dft", "known_error": "In our tests on 56 compounds of Tl, Pb or Bi, HSE06 without spin–orbit coupling missed the measured gap by 0.5 eV on average, and was usually too wide."}, "notes": ["HSE06's band edges were sought on its k-mesh, at points where the ground state's bands lie at or near their edges, and where its own levels pointed to a narrower gap. So a place that symmetry doesn't fix is usually taken from those bands, and is only rough.", "The change that spin–orbit coupling makes to the gap is from HSE06 made self-consistent with it.", "In our tests on 16 gaps under 4 eV, HSE06 with the coupling was 0.2 eV narrower than measured on average, and it can be 1 eV narrower in an ionic crystal.", "Coordinates of k are in the reciprocal axes of the conventional cell.", "The remaining notes are on the crystal's structure and ground state.", "Nearly all the compounds of Po from which the hull is built are copies of like elements' compounds, so a missing competing phase is likelier than usual."], "caution": "Some of these results are doubtful; see the notes after them.", "structure": {"cell": {"a": 4.563, "c": 23.024}, "sites": [["Na", "3a", 0, 0, 0], ["Bi", "3b", 0, 0, 0.5], ["Po", "6c", 0, 0, 0.2472]], "relaxed_in": "r²SCAN+rVV10", "starting_structure": "a guess, made by putting other elements into another crystal's structure, with its cell estimated from like compounds, by learned potentials and a fit to DFT's volumes"}, "values": {"band_gap_eV": 0.76, "gap_type": "indirect", "valence_top_at": "near k = (0.13, 0, 0.8)", "conduction_bottom_at": "zone-boundary point k = (0, 0, 1.5)", "least_direct_gap_eV": 0.99, "least_direct_gap_at": "zone-boundary point k = (0, 0, 1.5)", "band_gap_with_spin_orbit_eV": 0.0}, "ground_state": {"method": "r²SCAN+rVV10", "program": "dft", "energy_above_hull_meV_per_atom": 0, "band_gap_eV": 0.66, "band_gap_with_spin_orbit_eV": 0.0, "magnetic_order": "none"}, "notes_on_the_results": {"notes": ["At their nearest, the two edges' k-points lie 0.28 Å⁻¹ apart.", "With the coupling, any gap is under 0.05 eV.", "The remaining notes are on the crystal's structure and ground state.", "Spin–orbit coupling takes the ground state's density of states at the Fermi level from 0.00 to 0.06 per eV per atom."]}, "run_times": {"this_property": ["HSE06 single point with band energies (4 atoms, 108 k-points, bands at 6 k-points): 34 s on 16 vCPUs (Intel Xeon).", "HSE06+SOC single point with band energies (4 atoms, 108 k-points, bands at 2 k-points): 3.3 min on 16 vCPUs (Intel Xeon).", "Together these used 62 vCPU-minutes."]}}